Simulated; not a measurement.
{"formula": "PuFeC2", "space_group": "P4/nmm", "property": "optical response and colour of a metal", "method": {"name": "r²SCAN", "program": "dft", "known_error": "In our tests on 21 metals, its reflectance near 633 nm missed the measured one by 4 percentage points in the median, but by 19 to 28 in copper, TiN and AuAl₂, and in an earlier test by 38 in VN."}, "notes": ["The spectrum is that of independent particles, without local fields or spin–orbit coupling. The free electrons' damping isn't calculated, but taken as 0.1 eV. The transitions between bands are smeared by 0.1 eV, and their lifetimes, which would smooth peaks and dips, are left out.", "A reflectance is a flat surface's at normal incidence, and the colour is that of its mirror reflection in daylight. They and ε are means over polarisations. The film is free-standing and has that mean ε, and the sunlight is AM1.5G. The sphere is far smaller than the wavelength, and a value for a range is a mean over photon energy.", "The lowest plasmon is taken as the first energy at which ε₁ rises through zero with an ε₂ under 2, or under 5 if that zero is sharp. The strongest peak of energy loss can lie far higher. Over 8 eV ε₁ often grazes zero, so the plasmon can be many eV wide, and another zero could have counted. Its energy hasn't been tested against measurement.", "The remaining notes are on the crystal's structure and ground state.", "A real form can lie above another if it is made at high pressure or temperature. DFT can also misrank two forms, as r²SCAN puts rutile above anatase, and hcp Co above bcc.", "r²SCAN puts the magnetic metals Cr, Fe and Co too low in energy beside many of their compounds, so one that has been made can seem unstable, most of all where that element is among its competing phases.", "A partly filled 5f shell has several states in r²SCAN, and a calculation can end in one that is up to 0.1 eV per atom above the lowest, with another gap and another ranking of the magnetic orders. In our tests, r²SCAN's volumes for metals with moments on plutonium ran from 6% too small to 10% too large.", "The ground state's moments on plutonium are the spins alone, without the orbital moments that spin–orbit coupling brings. The real moments on plutonium, and their order, may be quite different, and in many such metals they vanish.", "DFT can miss strong correlation in the 5f bands of plutonium, so the real states at the Fermi level may be quite different.", "r²SCAN can give a metal moments that are too large, or that the real one lacks, and can choose the wrong order."], "caution": "Some of these results are doubtful; see the notes after them.", "structure": {"origin_choice": 2, "cell": {"a": 3.53, "c": 7.599}, "sites": [["Pu", "2c", 0.25, 0.25, 0.3325], ["Fe", "2a", 0.75, 0.25, 0], ["C", "2c", 0.25, 0.25, 0.646], ["C", "2c", 0.25, 0.25, 0.8343]], "relaxed_in": "r²SCAN", "starting_structure": "a calculated one from the Materials Project"}, "values": {"unscreened_plasma_energy_of_free_electrons_eV": 1.3, "polarisation_of_plasmon_and_onset": "along c", "lowest_plasmon_eV": 17.85, "interband_onset_eV": null, "reflectance_percent": {"450 nm": 46, "550 nm": 51, "633 nm": 55, "650 nm": 55}, "permittivity_at_633_nm": {"ε1": 1.6, "ε2": 24}, "interband_ε2": {"0.5 eV": 40, "0.75 eV": 34, "1 eV": 31, "1.25 eV": 29, "1.5 eV": 23, "2 eV": 22, "3 eV": 13, "5 eV": 6.1}, "colour_CIELAB": {"L*": 77, "a*": 1, "b*": 5, "C*": 5}, "sunlight_absorbed_by_an_opaque_piece_percent": 47, "daylight_through_a_10_nm_film_percent": 24, "width_of_hyperbolic_range_eV": null, "absorption_of_a_small_sphere_in_water_um2_per_um3": {"400 to 700 nm": 15, "700 to 1350 nm": 4.4}, "mean_interband_ε2_from_800_to_2500_nm": 31}, "ground_state": {"method": "r²SCAN", "program": "dft", "energy_above_hull_meV_per_atom": 90, "magnetic_order": "antiferromagnetic"}, "notes_on_the_results": {"notes": ["The free electrons' plasma energy is 1.30 eV (1.2 across c and 1.4 along c). The plasmon is given for light polarised along c, where the crystal conducts best. That polarisation's ε₁ first rises through zero at 2.63 eV, but with an ε₂ of 16 that is too damped to count as a plasmon. The lowest zero that is sharp, or has little loss, is the plasmon at 17.85 eV.", "For light polarised along c, the ε₂ of the transitions between bands is already over 1 at 0.3 eV, the lowest energy that is looked at, so no onset is given. A clear window, in which it stays under 1 just above the plasmon, is looked for only where the plasmon lies under 5 eV.", "At 633 nm, by axis, ε is 2.9 + 21i across c and −0.89 + 30i along c. Depending on the polarisation, the reflectance runs from 50 to 61%, a contrast of 11 points.", "The absorption of a small sphere of it in water has no strong, clear peak between 0.5 and 5 eV, but rises to 54 μm² per μm³ by 5 eV. The sphere's plasmon needs ε₁ near −3.5 and a small ε₂.", "From 3.00 eV to 4.60 eV, ε₁ is negative for one polarisation and positive for another, and that is the widest of several such stretches. But to count as hyperbolic it has to be larger in size than ε₂ in both, and no such range is 0.05 eV wide. Within that stretch it comes nearest at 4.24 eV, where ε is 1.3 + 8.1i across c and −1.3 + 8.2i along c.", "These are the figures of the magnetic order that is given, and can change much with that order. The plasma energy and colour can be far off if the moments are false. Correlation, which makes the electrons of a narrow f band heavier, is left out, so the real plasma energies are probably lower. Its magnetic order, with its orbitals, has less symmetry than the structure, and so adds to any difference between polarisations. Domains, or warmth, would average that part out. r²SCAN misplaces the f levels of Pu, so the transitions from or to them are unreliable.", "The order of its spins splits polarisations that the structure makes alike, so its contrast between polarisations and any hyperbolic range may owe something to that order, and aren't given as values.", "The remaining notes are on the crystal's structure and ground state.", "Another structure of this formula, one built by analogy in space group Amm2, lies 20 meV per atom below the crystal.", "In its magnetic order, a distortion strains the crystal by up to 2.0% and shifts atoms by up to 0.04 Å, which is averaged out in the structure that is given."]}, "run_times": {"this_property": ["r²SCAN single point with independent-particle optics (16 atoms, 480 k-points, 130 empty bands, k·p interpolation between the k-points, spin-polarised): 1.9 h on 16 vCPUs (AMD EPYC)."]}}